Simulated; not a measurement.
{"formula": "C20H36N4O4P2S4", "space_group": "P-1", "property": "electric field gradients and quadrupole couplings", "method": {"name": "r²SCAN+rVV10", "program": "dft", "known_error": "In our tests on 74 crystals, 83 quadrupole couplings of various elements lay typically 10% from the measured ones, and within 25% four times in five, though small ones can be far off."}, "notes": ["The gradients are for atoms at rest. Vzz is the tensor's principal value of largest size. A coupling is the size of eQVzz/h, for the isotope's tabulated quadrupole moment Q (Stone, IAEA, INDC(NDS)-0833, 2021). A site's number counts its element's sites in the structure's order.", "Our tests had no ²H, and no ¹⁴N in a molecule. Where water or a CH₃, NH₃ or NH₄ group turns, a measured coupling is an average, and can be far smaller.", "The remaining notes are on the crystal's structure and ground state.", "In a crystal of molecules, the gap in r²SCAN+rVV10 was typically 35 to 45% narrower than by G₀W₀ in our tests."], "caution": "Some of these results are doubtful; see the notes after them.", "values": {"sites": {"C1": {"Vzz_1e21_V_per_m2": 2.67, "asymmetry": 0.34}, "C2": {"Vzz_1e21_V_per_m2": 0.64, "asymmetry": 0.74}, "C3": {"Vzz_1e21_V_per_m2": 0.62, "asymmetry": 0.23}, "C4": {"Vzz_1e21_V_per_m2": -2.99, "asymmetry": 0.27}, "C5": {"Vzz_1e21_V_per_m2": 2.25, "asymmetry": 0.32}, "C6": {"Vzz_1e21_V_per_m2": 5.25, "asymmetry": 0.11}, "C7": {"Vzz_1e21_V_per_m2": -0.77, "asymmetry": 0.94}, "C8": {"Vzz_1e21_V_per_m2": 2.23, "asymmetry": 0.91}, "C9": {"Vzz_1e21_V_per_m2": 0.6, "asymmetry": 0.67}, "C10": {"Vzz_1e21_V_per_m2": 5.5, "asymmetry": 0.09}, "H1": {"Vzz_1e21_V_per_m2": 2.84, "asymmetry": 0.03, "isotope": "2H", "quadrupole_coupling_size_MHz": 0.196, "highest_NQR_line_MHz": 0.149}, "H2": {"Vzz_1e21_V_per_m2": 2.86, "asymmetry": 0.07, "isotope": "2H", "quadrupole_coupling_size_MHz": 0.198, "highest_NQR_line_MHz": 0.152}, "H3": {"Vzz_1e21_V_per_m2": 2.74, "asymmetry": 0.03, "isotope": "2H", "quadrupole_coupling_size_MHz": 0.189, "highest_NQR_line_MHz": 0.143}, "H4": {"Vzz_1e21_V_per_m2": 2.78, "asymmetry": 0.03, "isotope": "2H", "quadrupole_coupling_size_MHz": 0.192, "highest_NQR_line_MHz": 0.145}, "H5": {"Vzz_1e21_V_per_m2": 2.83, "asymmetry": 0.03, "isotope": "2H", "quadrupole_coupling_size_MHz": 0.196, "highest_NQR_line_MHz": 0.148}, "H6": {"Vzz_1e21_V_per_m2": 2.77, "asymmetry": 0.02, "isotope": "2H", "quadrupole_coupling_size_MHz": 0.192, "highest_NQR_line_MHz": 0.145}, "H7": {"Vzz_1e21_V_per_m2": 2.8, "asymmetry": 0.04, "isotope": "2H", "quadrupole_coupling_size_MHz": 0.194, "highest_NQR_line_MHz": 0.147}, "H8": {"Vzz_1e21_V_per_m2": 2.78, "asymmetry": 0.03, "isotope": "2H", "quadrupole_coupling_size_MHz": 0.192, "highest_NQR_line_MHz": 0.146}, "H9": {"Vzz_1e21_V_per_m2": 2.84, "asymmetry": 0.09, "isotope": "2H", "quadrupole_coupling_size_MHz": 0.196, "highest_NQR_line_MHz": 0.152}, "H10": {"Vzz_1e21_V_per_m2": 2.84, "asymmetry": 0.04, "isotope": "2H", "quadrupole_coupling_size_MHz": 0.196, "highest_NQR_line_MHz": 0.149}, "H11": {"Vzz_1e21_V_per_m2": 2.7, "asymmetry": 0.04, "isotope": "2H", "quadrupole_coupling_size_MHz": 0.187, "highest_NQR_line_MHz": 0.142}, "H12": {"Vzz_1e21_V_per_m2": 2.8, "asymmetry": 0.02, "isotope": "2H", "quadrupole_coupling_size_MHz": 0.193, "highest_NQR_line_MHz": 0.146}, "H13": {"Vzz_1e21_V_per_m2": 2.6, "asymmetry": 0.07, "isotope": "2H", "quadrupole_coupling_size_MHz": 0.18, "highest_NQR_line_MHz": 0.138}, "H14": {"Vzz_1e21_V_per_m2": 3.28, "asymmetry": 0.22, "isotope": "2H", "quadrupole_coupling_size_MHz": 0.227, "highest_NQR_line_MHz": 0.183}, "H15": {"Vzz_1e21_V_per_m2": 2.83, "asymmetry": 0.04, "isotope": "2H", "quadrupole_coupling_size_MHz": 0.196, "highest_NQR_line_MHz": 0.149}, "H16": {"Vzz_1e21_V_per_m2": 2.74, "asymmetry": 0.03, "isotope": "2H", "quadrupole_coupling_size_MHz": 0.189, "highest_NQR_line_MHz": 0.143}, "H17": {"Vzz_1e21_V_per_m2": 2.88, "asymmetry": 0.2, "isotope": "2H", "quadrupole_coupling_size_MHz": 0.199, "highest_NQR_line_MHz": 0.159}, "H18": {"Vzz_1e21_V_per_m2": 2.56, "asymmetry": 0.1, "isotope": "2H", "quadrupole_coupling_size_MHz": 0.177, "highest_NQR_line_MHz": 0.137}, "P": {"Vzz_1e21_V_per_m2": -4.72, "asymmetry": 0.13}, "O1": {"Vzz_1e21_V_per_m2": 14.7, "asymmetry": 0.69, "isotope": "17O", "quadrupole_coupling_size_MHz": 9.1, "highest_NQR_line_MHz": 2.53}, "O2": {"Vzz_1e21_V_per_m2": 14.3, "asymmetry": 0.8, "isotope": "17O", "quadrupole_coupling_size_MHz": 8.83, "highest_NQR_line_MHz": 2.41}, "N1": {"Vzz_1e21_V_per_m2": -7.39, "asymmetry": 0.28, "Vzz_axis": "at 90° to the line to its nearest atom, an H", "isotope": "14N", "quadrupole_coupling_size_MHz": 3.65, "highest_NQR_line_MHz": 2.99}, "N2": {"Vzz_1e21_V_per_m2": -7.68, "asymmetry": 0.49, "Vzz_axis": "at 82° to the line to its nearest atom, an H", "isotope": "14N", "quadrupole_coupling_size_MHz": 3.79, "highest_NQR_line_MHz": 3.31}, "S1": {"Vzz_1e21_V_per_m2": 20.1, "asymmetry": 0.83, "isotope": "33S", "quadrupole_coupling_size_MHz": 33.8, "highest_NQR_line_MHz": 18.7}, "S2": {"Vzz_1e21_V_per_m2": 17.3, "asymmetry": 0.11, "isotope": "33S", "quadrupole_coupling_size_MHz": 29.0, "highest_NQR_line_MHz": 14.5}}}, "structure": {"cell": {"a": 7.597, "b": 8.161, "c": 12.123, "alpha": 73.29, "beta": 78.11, "gamma": 78.33}, "sites": [["C", "2i", 0.0008, 0.3229, 0.5161], ["C", "2i", 0.0521, 0.7329, 0.9594], ["C", "2i", 0.1407, 0.9421, 0.7661], ["C", "2i", 0.1387, 0.5565, 0.5329], ["C", "2i", 0.1368, 0.3803, 0.5489], ["C", "2i", 0.2049, 0.7944, 0.8646], ["C", "2i", 0.2689, 0.7976, 0.1663], ["C", "2i", 0.3536, 0.7457, 0.5439], ["C", "2i", 0.3941, 0.1951, 0.8558], ["C", "2i", 0.4594, 0.6994, 0.1534], ["H", "2i", 0.0149, 0.1619, 0.0005], ["H", "2i", 0.0053, 0.1861, 0.5273], ["H", "2i", 0.0422, 0.9053, 0.7269], ["H", "2i", 0.0487, 0.3055, 0.0767], ["H", "2i", 0.0749, 0.0534, 0.7999], ["H", "2i", 0.1035, 0.6232, 0.0268], ["H", "2i", 0.1697, 0.7117, 0.1787], ["H", "2i", 0.2539, 0.9824, 0.6983], ["H", "2i", 0.246, 0.2861, 0.586], ["H", "2i", 0.251, 0.9035, 0.0885], ["H", "2i", 0.2447, 0.8517, 0.2415], ["H", "2i", 0.261, 0.2764, 0.8562], ["H", "2i", 0.3077, 0.8302, 0.901], ["H", "2i", 0.3445, 0.4979, 0.6296], ["H", "2i", 0.3911, 0.093, 0.9371], ["H", "2i", 0.423, 0.1347, 0.7831], ["H", "2i", 0.4558, 0.147, 0.4177], ["H", "2i", 0.486, 0.6409, 0.0797], ["P", "2i", 0.4946, 0.6357, 0.7496], ["O", "2i", 0.2936, 0.6442, 0.82], ["O", "2i", 0.4705, 0.5572, 0.2609], ["N", "2i", 0.2809, 0.5986, 0.5729], ["N", "2i", 0.48, 0.7452, 0.6111], ["S", "2i", 0.3091, 0.9197, 0.434], ["S", "2i", 0.332, 0.2878, 0.1888]], "relaxed_in": "r²SCAN+rVV10", "starting_structure": "a measured one from the Crystallography Open Database"}, "ground_state": {"method": "r²SCAN+rVV10", "program": "dft", "energy_above_hull_meV_per_atom": 138, "magnetic_order": "none"}, "notes_on_the_results": {"notes": ["By Löwdin's projections, N1's p orbital along the axis of Vzz holds 1.57 electrons, and the two across it 1.24 each on average; N2's p orbital along the axis of Vzz holds 1.66 electrons, and the two across it 1.29 each on average. These counts move charge from anions to cations, so they compare only between sites with like neighbours, and to about 0.03 electron. In our tests such counts followed large changes of a gradient, but not always those of about 10%.", "Where the asymmetry is near 1, Vzz's sign and axis say little.", "The remaining notes are on the crystal's structure and ground state.", "Its volume ends 5% smaller than in the measured structure from which it began. The calculation leaves out thermal and zero-point expansion."]}, "run_times": {"this_property": ["r²SCAN+rVV10 single point with electric field gradients (70 atoms, 75 k-points): 32 s on 16 vCPUs (AMD EPYC).", "r²SCAN+rVV10 single point (70 atoms, 75 k-points): 58 s on 16 vCPUs (AMD EPYC).", "Together these used 24 vCPU-minutes."]}}